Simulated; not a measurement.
{"formula": "BaCeTi2O5", "space_group": "P4/mmm", "property": "Bader charges", "method": {"name": "r²SCAN+U (U = 1 eV on Ce and 1.4 eV on Ti), with Bader's analysis of the density", "program": "our DFT code", "known_error": "In our tests on over 100 crystals, our DFT code's and VASP's mean charges of an element differed by 0.01 e in the median, and by about 0.3 e at most, in perchlorates, where our DFT code's match a calculation with all the electrons."}, "notes": ["Sites are numbered by element in the order of the structure's list, and are given only where an element's atoms differ by 0.05 e or more.", "A range is over the atoms of one site, which the magnetic order or its distortion makes unlike.", "A Bader charge is not an oxidation state: in a salt it's usually smaller, and in an alloy it also counts how the atoms share the space.", "Our own script averages the atoms' charges, and gives any maximum of the density on a bond between two like atoms of a non-metal or metalloid to those atoms.", "Electrons between the atoms, as in an electride, count as an atom's unless the density has a maximum there.", "The remaining notes are on the crystal's structure and ground state.", "r²SCAN+U can choose the wrong magnetic order, or give one to a crystal that really has none."], "caution": "The crystal's structure or ground state is in some doubt; see the notes after the results.", "values": {"mean_charges_e": {"Ba": 1.56, "Ce": 1.84, "Ti": 1.77, "O": -1.39}, "charges_of_unlike_sites_e": {"Ti": {"from": 1.74, "to": 1.8}}, "mean_basin_volumes_Å3": {"Ba": 21.1, "Ce": 18.0, "Ti": 10.1, "O": 12.3}}, "structure": {"cell": {"a": 3.977, "c": 7.651}, "sites": [["Ba", "1a", 0, 0, 0], ["Ce", "1b", 0, 0, 0.5], ["Ti", "2h", 0.5, 0.5, 0.2668], ["O", "1c", 0.5, 0.5, 0], ["O", "4i", 0, 0.5, 0.2816]], "relaxed_in": "r²SCAN+U (U = 1 eV on Ce and 1.4 eV on Ti)", "starting_structure": "a calculated one, made by putting other elements into a structure from the Materials Project or the Crystallography Open Database and relaxing it with the learned potential PET-OMat"}, "ground_state": {"method": "r²SCAN+U", "program": "our DFT code", "energy_above_hull_meV_per_atom": 31, "magnetic_order": "antiferromagnetic"}, "notes_on_the_results": {"notes": ["The remaining notes are on the crystal's structure and ground state.", "The lowest calculated mixture of competing phases rests on the fitted energy of Ti, with which that metal's compounds are usually off by 0.1 eV for each of its atoms, and seldom by over 0.3. Alloys and other metal-rich compounds of Ti are left out in r²SCAN+U, and one of them might lower the mixture.", "In its magnetic order, a distortion shifts atoms by up to 0.03 Å, which is averaged out in the structure that is given.", "The crystal comes out as a metal with its U, which suits insulators: a U favours moments, and an order of charges or orbitals that would open a gap can be missed."]}, "run_times": {"this_property": ["Our DFT code, r²SCAN+U single point with Bader charges (18 atoms, 392 k-points, spin-polarised): 80 s on 16 vCPUs (Intel Xeon)."]}}